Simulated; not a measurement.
{"formula": "C13H6CrO5", "space_group": "P-1", "property": "Bader charges", "method": {"name": "r²SCAN+rVV10, with Bader's analysis of the density", "program": "our DFT code", "known_error": "In our tests on over 100 crystals, our DFT code's and VASP's mean charges of an element differed by 0.01 e in the median, and by about 0.3 e at most, in perchlorates, where our DFT code's match a calculation with all the electrons."}, "notes": ["Sites are numbered by element in the order of the structure's list, and are given only where an element's atoms differ by 0.05 e or more.", "A Bader charge is not an oxidation state: in a salt it's usually smaller, and in an alloy it also counts how the atoms share the space.", "Our own script averages the atoms' charges, and gives any maximum of the density on a bond between two like atoms of a non-metal or metalloid to those atoms."], "caution": "The crystal's structure or ground state is in some doubt; see the notes after the results.", "structure": {"cell": {"a": 6.978, "b": 7.518, "c": 10.754, "alpha": 86.71, "beta": 71.78, "gamma": 86.73}, "sites": [["Cr", "2i", 0.0687, 0.3875, 0.2324], ["H", "2i", 0.0574, 0.8838, 0.9208], ["H", "2i", 0.0694, 0.7005, 0.4794], ["H", "2i", 0.337, 0.6862, 0.7928], ["H", "2i", 0.3476, 0.5961, 0.5708], ["H", "2i", 0.4594, 0.0634, 0.6309], ["H", "2i", 0.4537, 0.16, 0.8486], ["C", "2i", 0.0474, 0.3892, 0.7836], ["C", "2i", 0.0631, 0.8466, 0.824], ["C", "2i", 0.073, 0.7429, 0.573], ["C", "2i", 0.0913, 0.1487, 0.352], ["C", "2i", 0.0954, 0.0947, 0.227], ["C", "2i", 0.222, 0.7374, 0.7508], ["C", "2i", 0.227, 0.6851, 0.6249], ["C", "2i", 0.233, 0.419, 0.0632], ["C", "2i", 0.2631, 0.1002, 0.403], ["C", "2i", 0.2611, 0.483, 0.2878], ["C", "2i", 0.2671, 0.9812, 0.1492], ["C", "2i", 0.423, 0.9795, 0.3262], ["C", "2i", 0.4258, 0.9269, 0.2083], ["O", "2i", 0.1223, 0.2516, 0.7954], ["O", "2i", 0.2688, 0.1603, 0.5053], ["O", "2i", 0.2729, 0.9298, 0.0419], ["O", "2i", 0.3356, 0.4397, 0.9566], ["O", "2i", 0.383, 0.5372, 0.3264]], "relaxed_in": "r²SCAN+rVV10", "starting_structure": "a measured one from the Crystallography Open Database"}, "values": {"mean_charges_e": {"Cr": 1.2, "H": 0.13, "C": 0.3, "O": -1.19}, "charges_of_unlike_sites_e": {"C1": 0.91, "C2": -0.09, "C3": -0.11, "C4": -0.14, "C5": -0.13, "C6": -0.1, "C7": -0.1, "C8": 0.89, "C9": 1.01, "C10": 0.85, "C11": 1.03, "C12": -0.06, "C13": -0.03, "O1": -1.2, "O2": -1.15, "O3": -1.15, "O4": -1.21, "O5": -1.22}, "mean_basin_volumes_Å3": {"Cr": 9.0, "H": 5.8, "C": 9.8, "O": 18.8}}, "ground_state": {"method": "r²SCAN+rVV10", "program": "our DFT code", "energy_above_hull_meV_per_atom": 391, "magnetic_order": "none"}, "notes_on_the_results": {"notes": ["The remaining notes are on the crystal's structure and ground state.", "Its volume ends 7% smaller than in the measured structure from which it began. The calculation leaves out thermal and zero-point expansion.", "In our tests on crystals of molecules, so narrow a gap in r²SCAN+rVV10 was typically 25 to 40% narrower than HSE06's."]}, "run_times": {"this_property": ["Our DFT code, r²SCAN+rVV10 single point with Bader charges (50 atoms, 90 k-points): 44 s on 16 vCPUs (AMD EPYC)."]}}